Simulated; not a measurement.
{"formula": "RbCl", "space_group": "Fm-3m", "property": "the elastic constants, and the bulk, shear and Young's moduli", "method": {"name": "small strains, starting from the crystal as relaxed in AM05", "program": "VASP 6.6.1", "run_in": "AM05", "as_run": ["VASP strained the relaxed crystal, in AM05."], "in_general": "The cell is strained slightly along each independent direction, its atoms are relaxed, and the elastic constants are read from the stresses, in the ground state's own method and magnetic order. The moduli are Hill's means for a dense polycrystal at 0 K. They say how a perfect crystal gives at first, and nothing of when it yields or breaks. Our DFT code, VASP or ABINIT gives the forces and stresses, and our own scripts fit the constants to them. Outside our DFT code they also relax the atoms, and they correct VASP's stress for its cutoff."}, "notes": ["VASP strained the relaxed crystal, in AM05."], "structure": {"cell": {"a": 6.66}, "sites": [["Rb", "4a", 0, 0, 0], ["Cl", "4b", 0.5, 0.5, 0.5]], "relaxed_in": "AM05", "starting_structure": "a measured one from the Crystallography Open Database"}, "values": {"bulk_modulus_in_GPa": 14, "shear_modulus_in_GPa": 8, "Young's_modulus_in_GPa": 19}, "notes_on_the_results": {"notes": ["Elastic constants in GPa (atoms relaxed under strains of about 1%): C₁₁ = 30.5, C₁₂ = 5.3, C₄₄ = 5.4.", "A polycrystal, by Hill's mean: bulk modulus 13.7 GPa, shear modulus 7.6 GPa, Young's modulus 19.3 GPa, Poisson's ratio 0.26."]}, "run_times": {"this_calculation": ["The learned potential PET-OMat, finite-difference Hessian to precondition DFT's relaxation, 2 runs (2 atoms): 1 s each on 4 vCPUs (AMD EPYC).", "VASP, AM05 relaxation in a fixed cell for the elastic constants, 2 runs (2 atoms, 6×6×6 k-mesh, 1 step): 18 to 19 s each on 16 vCPUs (AMD EPYC).", "Together these used 10 vCPU-minutes."]}}